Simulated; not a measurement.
{"formula": "Co2Ir", "space_group": "Cmcm", "property": "optical response and colour of a metal", "method": {"name": "r²SCAN", "program": "dft", "known_error": "In our tests on 21 metals, its reflectance near 633 nm missed the measured one by 4 percentage points in the median, but by 19 to 28 in copper, TiN and AuAl₂, and in an earlier test by 38 in VN."}, "notes": ["The spectrum is that of independent particles, without local fields or spin–orbit coupling. The free electrons' damping isn't calculated, but taken as 0.1 eV. The transitions between bands are smeared by 0.1 eV, and their lifetimes, which would smooth peaks and dips, are left out.", "A reflectance is a flat surface's at normal incidence, and the colour is that of its mirror reflection in daylight. They and ε are means over polarisations. The film is free-standing and has that mean ε, and the sunlight is AM1.5G. The sphere is far smaller than the wavelength, and a value for a range is a mean over photon energy.", "These are the figures of the magnetic order that is given, and can change much with that order. The plasma energy and colour can be far off if the moments are false.", "The lowest plasmon is taken as the first energy at which ε₁ rises through zero with an ε₂ under 2, or under 5 if that zero is sharp.", "The remaining notes are on the crystal's structure and ground state.", "r²SCAN puts the magnetic metals Cr, Fe and Co too low in energy beside many of their compounds, so one that has been made can seem unstable, most of all where that element is among its competing phases.", "The magnetic orders were compared without spin–orbit coupling, which is strong on Ir, and can change which is lowest.", "r²SCAN can give a metal moments that are too large, or that the real one lacks, and can choose the wrong order."], "caution": "The crystal's structure or ground state is in some doubt; see the notes after the results.", "values": {"unscreened_plasma_energy_of_free_electrons_eV": 5.41, "least_unscreened_plasma_energy_over_polarisations_eV": 4.02, "polarisation_of_plasmon_and_onset": "along a", "lowest_plasmon_eV": null, "interband_onset_eV": null, "reflectance_percent": {"450 nm": 68, "550 nm": 68, "633 nm": 67, "650 nm": 67}, "permittivity_at_633_nm": {"ε1": -6.7, "ε2": 41}, "interband_ε2": {"0.5 eV": 57, "0.75 eV": 45, "1 eV": 42, "1.25 eV": 41, "1.5 eV": 49, "2 eV": 40, "3 eV": 18, "5 eV": 7.3}, "plasmonic_quality_−ε1/ε2_at_633_nm": 0.17, "colour_CIELAB": {"L*": 86, "a*": -1, "b*": 0, "C*": 1}, "sunlight_absorbed_by_an_opaque_piece_percent": 32, "daylight_through_a_10_nm_film_percent": 10, "width_of_hyperbolic_range_eV": 0.0, "absorption_of_a_small_sphere_in_water_um2_per_um3": {"400 to 700 nm": 9.1, "700 to 1350 nm": 3.0}, "mean_interband_ε2_from_800_to_2500_nm": 45}, "structure": {"cell": {"a": 2.642, "b": 13.292, "c": 4.16}, "sites": [["Co", "4c", 0, 0.0586, 0.25], ["Co", "4c", 0, 0.7224, 0.25], ["Ir", "4c", 0, 0.3897, 0.25]], "relaxed_in": "r²SCAN", "starting_structure": "a calculated one from the Alexandria database"}, "ground_state": {"method": "r²SCAN", "program": "dft", "energy_above_hull_meV_per_atom": 37, "magnetic_order": "ferromagnetic"}, "notes_on_the_results": {"notes": ["The free electrons' plasma energy is 5.41 eV (6.0 along a, 4.0 along b and 6.0 along c). The plasmon is given for light polarised along a, where the crystal conducts best. That polarisation's ε₁ first rises through zero at 1.04 eV, but with an ε₂ of 36 that is too damped to count as a plasmon. That polarisation has no plasmon up to 24 eV.", "Up to 8 eV, the mean ε₂ of the transitions between bands has a local peak of 51 at 1.6 eV. For light polarised along a, the ε₂ of the transitions between bands is already over 1 at 0.3 eV, the lowest energy that is looked at, so no onset is given.", "The absorption of a small sphere of it in water has no strong, clear peak between 0.5 and 5 eV, but rises to 69 μm² per μm³ by 5 eV. The sphere's plasmon needs ε₁ near −3.5 and a small ε₂.", "From 0.65 eV to 1.39 eV, ε₁ is negative for one polarisation and positive for another, and that is the widest of several such stretches. But to count as hyperbolic it has to be larger in size than ε₂ in both, and no such range is 0.05 eV wide. Within that stretch it comes nearest at 1.10 eV, where ε is 4.5 + 36i along a, 13 + 46i along b and −11 + 43i along c.", "The remaining notes are on the crystal's structure and ground state.", "Another structure of this formula, one from Alexandria in space group Cm, lies 16 meV per atom below the crystal."]}, "run_times": {"this_property": ["r²SCAN single point with independent-particle optics (6 atoms, 1,260 k-points, 630-point k-mesh for the optics, 113 bands, k·p interpolation between the k-points, spin-polarised): 3.5 min on 4 vCPUs (AMD EPYC)."]}}